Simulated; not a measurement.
{"formula": "Sr(BrO3)2·H2O", "space_group": "C2/c", "property": "relaxed structure and formation energy", "method": {"name": "r²SCAN", "program": "dft", "known_error": "On oxides and halides in our tests, it missed measured formation enthalpies by 0.07 eV per atom and volumes by 1% on average. Its competing phases and elements may have used any of our builds. Put on one zero, their energies agreed within 0.13 meV per atom in nine of ten, but about one magnetic run in fifty ended in another state."}, "notes": ["A learned potential took the relaxation's first steps, and DFT finished it. No distortion of lower symmetry was looked for, except any that an order of spins or orbitals brings, so the crystal may be unstable against one.", "The hull is built from a list of measured and predicted phases of these elements, in the same method. Most of those were relaxed by a learned potential and then loosely by DFT, which in a few left the potential's cell as it was.", "A label such as O1 counts that element's sites, in the structure's order.", "Our list of phases has no other structure of this formula, so none was compared.", "The gap in r²SCAN is typically 20 to 30% too narrow, by our tests."], "values": {"formation_energy_eV_per_atom": -0.81, "energy_above_hull_meV_per_atom": 89, "cohesive_energy_eV_per_atom": 3.23, "band_gap_eV": 4.74, "gap_is_direct": false, "least_direct_gap_eV": 4.8, "density_g_per_cm3": 3.8, "volume_Å3_per_atom": 13.18, "magnetic_order": "none", "dimensions_of_bonding": 3, "is_polar": false, "nearest_neighbours_Å": {"H–O": 0.97, "Br–O": 1.65, "Sr–O": 2.5}, "neighbours": {"Sr": "11 O at 2.50 to 3.10 Å", "H": "1 O at 0.97 Å, facing 1 O at 1.83 Å (O–H···O 166°)", "Br": "3 O (1 at 1.65, 1 at 1.67 and 1 at 1.68 Å) [BrO₃ trigonal pyramid]", "O1": "2 H at 0.97 Å (110° apart) and 1 Sr at 2.50 Å", "O2": "1 Br at 1.68 Å and 1 Sr at 2.71 Å", "O3": "1 Br at 1.65 Å and 2 Sr at 2.59 and 3.10 Å", "O4": "1 Br at 1.67 Å and 2 Sr at 2.75 and 3.01 Å"}, "lowest_mixture_of_other_formulas": [{"formula": "O2", "space_group": "C2/m", "share_of_atoms": 0.5, "formation_energy_eV_per_atom": -0.028, "structure_is_from": "the Materials Project"}, {"formula": "SrBr2·H2O", "space_group": "Pnma", "share_of_atoms": 0.5, "formation_energy_eV_per_atom": -1.769, "structure_is_from": "the Materials Project"}], "energy_above_that_mixture_meV_per_atom": 89}, "measured": ["Measured: density 3.77 g/cm³ (298 K).", "Measured: density 3.773 g/cm³.", "Measured: formation enthalpy -1014 kJ/mol for Sr(BrO3)2(H2O), or -0.8758 eV/atom (monoclinic).", "Measured: formation enthalpy -1014 kJ/mol for Sr(BrO3)2(H2O) (monoclinic)."], "structure": {"cell": {"a": 12.748, "b": 7.612, "c": 8.877, "beta": 132.76}, "sites": [["Sr", "4e", 0, 0.1512, 0.25], ["H", "8f", 0.0331, 0.2511, 0.8645], ["Br", "8f", 0.1931, 0.4748, 0.6978], ["O", "4e", 0, 0.8224, 0.25], ["O", "8f", 0.0953, 0.3407, 0.1051], ["O", "8f", 0.1415, 0.0456, 0.6217], ["O", "8f", 0.1893, 0.4121, 0.5143]], "relaxed_in": "r²SCAN", "before_relaxation": {"source": "a calculated one from the Materials Project", "space_group": "C2/c", "cell": {"a": 13.076, "b": 7.793, "c": 9.005, "beta": 133.03}, "sites": [["Sr", "4e", 0, 0.1486, 0.25], ["H", "8f", 0.0339, 0.2487, 0.8653], ["Br", "8f", 0.192, 0.4781, 0.6955], ["O", "4e", 0, 0.8241, 0.25], ["O", "8f", 0.0942, 0.339, 0.1002], ["O", "8f", 0.1428, 0.0468, 0.6219], ["O", "8f", 0.188, 0.4111, 0.5129]]}}, "notes_on_the_results": {"notes": ["Through its 11 O, Sr shares edges with 4 Sr and 2 Br, and corners with 6 Br. Through its 3 O, Br shares an edge with 1 Sr, and corners with 3 Sr.", "The formation energy is relative to fcc Sr (ferromagnetic in r²SCAN, unlike the real metal; the moments lower that metal by about 8 meV per Sr atom), H₂ molecules, solid Br₂ and O₂ molecules.", "The relaxed crystal is itself among the listed phases, one from the Materials Project, and the Materials Project or the COD lists a sample in its space group.", "No moments survive from a start with parallel spins.", "The band gap is indirect, from a point near k = (0, 0.6, 0) to the zone-boundary point k = (0.5, 0.5, 0). The least direct gap lies at the zone-boundary point k = (0.5, 0.5, 0). Here k is in the reciprocal axes of the conventional cell."]}, "run_times": {"relaxation_and_ground_state": ["r²SCAN single point (24 atoms, 3×3×3 k-mesh, spin-polarised): 18 s on 4 vCPUs (AMD EPYC).", "r²SCAN single point (24 atoms, 5×5×5 k-mesh): 12 s on 16 vCPUs (AMD EPYC).", "r²SCAN relaxation (24 atoms, 3×3×3 k-mesh, 7 steps): 10 s on 16 vCPUs (AMD EPYC).", "r²SCAN single point with band energies, 2 runs (24 atoms, 3×3×3 k-mesh): 7 s (bands at 30 k-points) and 9 s (bands at 77 k-points) on 16 vCPUs (AMD EPYC).", "Together these used 11 vCPU-minutes."]}}